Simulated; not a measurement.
{"formula": "CdBeTe2", "space_group": "Pna2_1", "property": "piezoelectric response", "method": {"name": "r²SCAN+rVV10, from the Berry phases and stresses of strained cells, the Born charges and the vibrations at Γ, at 0 K, with the response to a field in r²SCAN", "program": "dft", "known_error": "In our tests of r²SCAN on three crystals like wurtzite, d₃₃ was 2 to 20% from the measured one, and a soft crystal's coefficients, or those whose electrons' and atoms' parts largely cancel, can be much further off."}, "notes": ["The coefficients are the independent ones of one domain, in Voigt's notation, with x along a and y in the plane of a and b. e is for a held strain, and d for a free crystal. Both change sign in the inverted crystal.", "The values leave out spin–orbit coupling.", "The remaining notes are on the crystal's structure and ground state.", "The gap in r²SCAN+rVV10 is typically 20 to 30% too narrow, by our tests.", "With spin–orbit coupling a gap in r²SCAN+rVV10 is usually too narrow, so it needn't be nearer the real one than the gap without."], "caution": "Some of these results are doubtful; see the notes after them.", "structure": {"cell": {"a": 7.326, "b": 8.611, "c": 7.044}, "sites": [["Cd", "4a", 0.0871, 0.1232, 0], ["Be", "4a", 0.0735, 0.6261, 0.0023], ["Te", "4a", 0.0592, 0.6021, 0.6542], ["Te", "4a", 0.1062, 0.1479, 0.602]], "relaxed_in": "r²SCAN+rVV10", "starting_structure": "a calculated one from the Alexandria database"}, "values": {"largest_longitudinal_e_C_per_m2": 0.07, "largest_longitudinal_d_pC_per_N": 1.4, "largest_shear_d_pC_per_N": 3.1, "size_of_hydrostatic_d_pC_per_N": 0.7, "largest_longitudinal_g_mV_m_per_N": 15.9, "largest_thickness_coupling_k2_percent": 0.1, "largest_shear_thickness_coupling_k2_percent": 0.2, "largest_clamped_film_e31f_C_per_m2": 0.08, "largest_harvesting_figure_GPa": 0.07, "e_C_per_m2": {"e15": 0.06, "e24": 0.04, "e31": 0.05, "e32": 0.05, "e33": 0.0}, "d_pC_per_N": {"d15": 3.1, "d24": 2.0, "d31": 0.5, "d32": 0.5, "d33": -0.3}, "elastic_constants_GPa": {"C11": 81.4, "C12": 37.9, "C13": 27.0, "C22": 86.3, "C23": 30.1, "C33": 101, "C44": 20.7, "C55": 19.2, "C66": 24.2}}, "ground_state": {"method": "r²SCAN+rVV10", "program": "dft", "energy_above_hull_meV_per_atom": 18, "magnetic_order": "none"}, "notes_on_the_results": {"notes": ["The longitudinal e is largest in size along (x, y, z) = (0.82, 0.00, 0.58), at +0.07 C/m². Of that, −0.22 comes from the electrons with the atoms held, and +0.29 from the atoms' shifts.", "A plate's most nearly longitudinal thickness vibration has a coupling k² of up to 0.1%, with the plate's normal along (x, y, z) = (0.82, 0.00, 0.57). Along it, the static permittivity with the cell held is 9.6, and the stiffness against stretching is 76 GPa. A shear thickness vibration's k² is up to 0.2%, with the normal along a. Its motion is along (x, y, z) = (0.00, 0.00, 1.00), with an e of 0.06 C/m² in size and a stiffness at zero field of 19.2 GPa. The static permittivity along that normal is 9.3.", "In a film that its substrate holds in the plane, the transverse coefficient e₃₁,f, which is the charge on its faces for a stretch in the plane, is up to 0.08 C/m² in size, with the film's normal along (x, y, z) = (0.90, 0.00, 0.43). With that normal, e₃₁,f is −0.08 C/m² for a stretch along (x, y, z) = (−0.43, 0.00, 0.90), against 0.00 for one across that. Of the −0.08, +0.55 comes from the electrons with the atoms held, and −0.63 from the atoms' shifts. The harvesting figure e₃₁,f²/ε is up to 0.07 GPa, with the normal along (x, y, z) = (0.90, 0.00, 0.43), where the film's relative permittivity is 9.5.", "In size, the largest longitudinal d is 1.4 pC/N, along (x, y, z) = (0.83, 0.00, 0.56). The largest voltage coefficient g of a plate with electrodes on its faces, which is d over the free crystal's permittivity, both along its normal, is 15.9 mV m/N, along (x, y, z) = (0.84, 0.00, 0.55). The largest shear coefficient of any cut is 3.1 pC/N in size, with the field along a, and the shear in a plane that contains the field. The hydrostatic coefficient, which is the polarisation that an equal pressure on all sides gives, is 0.7 pC/N in size. For a field along the polar axis, in whichever sense gives the larger result, the least of the three principal strain coefficients is −0.3 pC/N. That is no further from zero than its error of 0.8 pC/N, so its sign isn't settled.", "No total e here reaches 0.1 C/m², and two programs' values can differ by 0.02 C/m², so e and the figures that follow from it are rough."]}, "run_times": {"this_property": ["r²SCAN+rVV10 finite-difference Γ-point phonons with their ground state (16 atoms, 36 k-points): 3.0 min on 16 vCPUs (AMD EPYC).", "r²SCAN DFPT permittivity and Born charges with their ground state (16 atoms, 36 k-points, further k-points of its own for the field's response): 63 s on 16 vCPUs (AMD EPYC).", "r²SCAN+rVV10 single point with Berry-phase polarisation, 7 runs (16 atoms, 48 k-points): 39 to 52 s each on 4 vCPUs (AMD EPYC), summing to 5.4 min.", "Together these used 87 vCPU-minutes."]}}